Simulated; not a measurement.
{"formula": "MgCo6As2P2", "space_group": "Amm2", "property": "altermagnetism and spin splitting", "method": {"name": "r²SCAN", "program": "dft", "known_error": "Its classing of a given order agreed with a second analysis for all 137 antiferromagnets in our tests, so it is as sure as the calculated order and structure."}, "notes": ["The remaining notes are on the crystal's structure and ground state.", "r²SCAN puts the magnetic metals Cr, Fe and Co too low in energy beside many of their compounds, so one that has been made can seem unstable, most of all where that element is among its competing phases.", "r²SCAN can give a metal moments that are too large, or that the real one lacks, and can choose the wrong order."], "caution": "The crystal's structure or ground state is in some doubt; see the notes after the results.", "structure": {"cell": {"a": 3.417, "b": 6.6, "c": 11.649}, "sites": [["Mg", "2a", 0, 0, 0], ["Co", "2a", 0, 0, 0.4563], ["Co", "2b", 0.5, 0, 0.7764], ["Co", "4d", 0, 0.1948, 0.2466], ["Co", "4e", 0.5, 0.2016, 0.5907], ["As", "4e", 0.5, 0.2282, 0.3952], ["P", "2a", 0, 0, 0.6512], ["P", "2b", 0.5, 0, 0.1738]], "relaxed_in": "r²SCAN", "starting_structure": "a calculated one from the Open Quantum Materials Database"}, "values": {"is_altermagnet": false, "largest_spin_moment_within_a_sphere_μB": 0.71, "best_other_order_less_best_altermagnet_meV_per_magnetic_atom": -9.1}, "ground_state": {"method": "r²SCAN", "program": "dft", "energy_above_hull_meV_per_atom": 48, "magnetic_order": "antiferromagnetic", "kind_of_order_is_decided_in_this_method": false}, "notes_on_the_results": {"notes": ["In the calculated order, spins are parallel out to 2.67 Å, and opposed in all of the Co1–Co3 pairs at 2.76 Å and in none of the Co1–Co1 pairs at 3.42 Å. An element's sites are numbered as they come in the structure. The real crystal's pattern can be another.", "It isn't an altermagnet, since a translation takes one spin's atoms to the other's, which makes the two spins' bands the same at every k-point. Of the orders that were searched, the best altermagnet lies 9.1 meV per Co higher. That compares the best order of each sort on the structure and k-points of the search's rougher runs, and so leaves out what each gains by relaxing.", "The remaining notes are on the crystal's structure and ground state.", "The magnetic order is undecided, since the lowest states are too close to rank with confidence."]}}